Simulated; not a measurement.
{"formula": "SiO2", "space_group": "I-42d", "property": "a calculation that gave no result", "of": {"calculation": "a search for hops in a learned potential", "settings": {"ion": "O", "by": "vacancy"}}, "method": {"name": "a search for hops in a learned potential, for the crystal as relaxed in r²SCAN", "program": "UPET 0.3.1, and the DFT code"}, "notes": ["The remaining notes are on the crystal's structure and ground state.", "A real form can lie above another if it is made at high pressure or temperature. DFT can also misrank two forms, as r²SCAN puts rutile above anatase, and hcp Co above bcc.", "The gap in r²SCAN is typically 20 to 30% too narrow, by our tests."], "caution": "The crystal's structure or ground state is in some doubt; see the notes after the results.", "structure": {"cell": {"a": 4.951, "c": 7.315}, "sites": [["Si", "4a", 0, 0, 0], ["O", "8d", 0.0972, 0.25, 0.125]], "relaxed_in": "r²SCAN", "starting_structure": "a calculated one from the Materials Project"}, "ground_state": {"method": "r²SCAN", "program": "dft", "energy_above_hull_meV_per_atom": 6, "magnetic_order": "none"}, "notes_on_the_results": {"notes": ["No barrier is given for O by vacancies, since the search in the learned potential failed to reach the saddle of a hop that may decide the barrier, and a second search, in PET-OMat, gave no sound path either. So DFT had no sound path to calculate. The search ran in the learned potential PET-MAD, in a supercell of 48 atoms that repeats every 9.9 Å, with the crystal's lattice held. The vacancy and its saddles were then relaxed again in a cell of 288 atoms (17.3 Å), whose energies are given. The potential has no notion of charge. Energies are counted from the vacancy's lowest form. The lowest hop is one of 2.62 Å, with its saddle at 4.94 eV in the smaller cell. A saddle that is given only for the smaller cell couldn't be followed into the larger. Of 3 candidate hops, 1 was followed to a saddle. As the potential relaxes them, without DFT, the hops that it followed to a saddle cross the crystal in all three directions at 4.94 eV, which is at best an upper limit. That figure doesn't count as a value. Halfway along, and roughly relaxed by the potential in the smaller cell, one hop whose saddle wasn't reached lies at 0.68 eV. The search broke down there, so that is no result. Its band had its highest image at 5.25 eV when given up, which is no result either. The search was then repeated with PET-OMat as the potential. As the potential relaxes them, without DFT, the hops that it followed to a saddle cross the crystal in all three directions at 4.55 eV, which is at best an upper limit. That figure doesn't count as a value. Halfway along, and roughly relaxed by the potential in the smaller cell, one hop whose saddle wasn't reached lies at 0.61 eV (though its saddle is probably over 3.56). The search broke down there, so that is no result. Its band had its highest image at 4.57 eV when given up, which is no result either. Every barrier, place, length and energy here, but the perfect crystal's, comes from structures that the learned potential relaxed and DFT didn't. Fixed settings of the search for hops, unless a run says otherwise: BFGS relaxes the defect's forms to 0.015 eV/Å or for 150 steps, whichever comes first. Each hop is first relaxed halfway along, in up to 5 of the roomiest ways past the atoms in between. Only hops that may bear on a barrier, and a few more, get a band, by one of those ways. Another way gets one only if its middle lies below that band's top, so a lower way can be missed. A band starts with 5 to 9 images between its ends, and has springs of 1 eV/Å² and the improved tangent. FIRE moves it to 0.3 eV/Å or for 25 steps, and then, with its top image climbing and looser limits for the others, to 0.04 eV/Å or for 80 steps. A band that passes a resting place is split there. A top image that hasn't settled is then moved on its own, by BFGS. A hop is given up if its ends relax to other places, if over 0.12 eV/Å is left on its top image, or if an atom jumps over 2.2 Å between images. In a larger cell BFGS relaxes each form and saddle to 0.01 eV/Å or for 110 steps, with a saddle kept from moving along its band. Any band still running 120 minutes into the search is stopped, and so is any relaxation at 180 minutes. Within one search, any second potential only recalculates the energies, with no atom moved, and its figures aren't given here.", "The remaining notes are on the crystal's structure and ground state.", "The crystal lies 6 meV per atom above another structure of this formula, a measured one (COD 9005017) in space group P3_221."]}, "run_times": {"this_calculation": ["The learned potential PET-MAD, relaxations and nudged elastic bands for a vacancy's hops, then single points of the smaller cell in PET-OMat (47 atoms, at least 1 path, minima and saddles relaxed again with 287 atoms): 8.8 min on 16 vCPUs (Intel Xeon).", "The learned potential PET-OMat, relaxations and nudged elastic bands for a vacancy's hops, then single points of the smaller cell in PET-MAD (47 atoms, at least 1 path, minima and saddles relaxed again with 287 atoms): 10 min on 16 vCPUs (AMD EPYC).", "Together these used 5.1 vCPU-hours."]}}